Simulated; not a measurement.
{"formula": "Sr2Ag3ZnSn4", "space_group": "P-4m2", "property": "Bader charges", "method": {"name": "r²SCAN, with Bader's analysis of the density", "program": "our DFT code", "known_error": "In our tests on over 100 crystals, our DFT code's and VASP's mean charges of an element differed by 0.01 e in the median, and by about 0.3 e at most, in perchlorates, where our DFT code's match a calculation with all the electrons."}, "notes": ["Sites are numbered by element in the order of the structure's list, and are given only where an element's atoms differ by 0.05 e or more.", "A Bader charge is not an oxidation state: in a salt it's usually smaller, and in an alloy it also counts how the atoms share the space.", "Our own script averages the atoms' charges, and gives any maximum of the density on a bond between two like atoms of a non-metal or metalloid to those atoms.", "Electrons between the atoms, as in an electride, count as an atom's unless the density has a maximum there.", "The values leave out spin–orbit coupling."], "values": {"mean_charges_e": {"Sr": 1.42, "Ag": -0.57, "Zn": -0.01, "Sn": -0.28}, "charges_of_unlike_sites_e": {"Ag1": -0.45, "Ag2": -0.63, "Sn1": -0.09, "Sn2": -0.09, "Sn3": -0.46}, "mean_basin_volumes_Å3": {"Sr": 20.8, "Ag": 24.9, "Zn": 19.3, "Sn": 29.0}}, "structure": {"cell": {"a": 4.592, "c": 11.932}, "sites": [["Sr", "2g", 0, 0.5, 0.2421], ["Ag", "1a", 0, 0, 0], ["Ag", "2g", 0, 0.5, 0.6428], ["Zn", "1b", 0.5, 0.5, 0], ["Sn", "1c", 0.5, 0.5, 0.5], ["Sn", "1d", 0, 0, 0.5], ["Sn", "2g", 0, 0.5, 0.8698]], "relaxed_in": "r²SCAN", "starting_structure": "a calculated one from the Alexandria database"}, "ground_state": {"method": "r²SCAN", "program": "our DFT code", "energy_above_hull_meV_per_atom": 8, "magnetic_order": "none"}, "run_times": {"this_property": ["Our DFT code, r²SCAN single point with Bader charges (10 atoms, 384 k-points): 37 s on 4 vCPUs (AMD EPYC)."]}}